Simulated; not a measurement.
{"formula": "B6Sb", "space_group": "R-3m", "property": "elastic stiffness", "method": {"name": "r²SCAN, from the stresses under strains of about 1% with the atoms relaxed, at 0 K", "program": "dft", "known_error": "In our tests of r²SCAN on semiconductors and insulators without moments, the bulk modulus was typically 6% from the measured one (167 crystals), and the shear modulus 4%, mostly too high (57)."}, "notes": ["The constants are the independent ones, in Voigt's notation, with x along a and y in the plane of a and b.", "The first three moduli are a polycrystal's, as Hill's means of Reuss's and Voigt's bounds, and they give the sound speeds and the Debye temperature. The hydrostatic bulk modulus is a single crystal's, in the limit of zero pressure. The minimum conductivity is Cahill's estimate of what vibrations alone would carry in the same solid fully disordered, at high temperature, and isn't the crystal's.", "An elastically stable crystal can still have unstable vibrations.", "The values leave out spin–orbit coupling.", "The remaining notes are on the crystal's structure and ground state.", "The gap in r²SCAN is typically 20 to 30% too narrow, by our tests."], "values": {"bulk_modulus_GPa": 167, "shear_modulus_GPa": 146, "young_modulus_GPa": 340, "poisson_ratio": 0.16, "elastically_stable": true, "elastic_constants_GPa": {"C11": 398, "C12": 105, "C13": 48.3, "C33": 325, "C44": 141, "C14": -4.7}, "density_g_per_cm3": 4.29, "hydrostatic_bulk_modulus_GPa": 166, "bulk_modulus_bounds_GPa": [166, 169], "shear_modulus_bounds_GPa": [146, 147], "universal_anisotropy_index": 0.06, "bulk_over_shear_modulus": 1.15, "young_moduli_along_x_y_z_GPa": [365, 365, 316], "linear_compressibilities_along_x_y_z_per_TPa": [1.74, 1.74, 2.56], "longitudinal_sound_speed_km_per_s": 9.2, "transverse_sound_speed_km_per_s": 5.84, "mean_sound_speed_km_per_s": 6.42, "debye_temperature_K": 878, "minimum_lattice_thermal_conductivity_W_per_m_K": 2.4}, "structure": {"cell": {"a": 6.444, "c": 12.062}, "sites": [["B", "18h", 0.1015, 0.8985, 0.3806], ["B", "18h", 0.1418, 0.8582, 0.5275], ["Sb", "6c", 0, 0, 0.1104]], "relaxed_in": "r²SCAN", "starting_structure": "a calculated one from the Open Quantum Materials Database"}, "ground_state": {"method": "r²SCAN", "program": "dft", "energy_above_hull_meV_per_atom": 1, "magnetic_order": "none"}, "run_times": {"this_property": ["r²SCAN relaxation in a fixed cell for the elastic constants, 4 runs (14 atoms, 175 k-points, 5 steps): 7 to 9 s each on 16 vCPUs (AMD EPYC), summing to 32 s."]}}